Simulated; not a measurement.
{"formula": "ZnTiF6", "space_group": "R-3", "property": "effective masses", "method": {"name": "r²SCAN without spin–orbit coupling or phonons, as the bare bands' conductivity masses, averaged over each edge's carriers at 300 K", "program": "Our DFT code and BoltzTraP2 26.3.1"}, "notes": ["A carrier's mass is the harmonic mean over directions.", "The distance to the next band is the least at one k-point, among the states within 0.1 eV of the edge.", "Values are capped at 50 mₑ. A heavier mass is only rough, and the interpolation's noise can make it far too light.", "Coordinates of k are in the reciprocal axes of the conventional cell.", "The remaining notes are on the crystal's structure and ground state.", "The gap of a halide in r²SCAN is typically 25 to 35% too narrow, by our tests."], "caution": "Some of these results are doubtful; see the notes after them.", "values": {"electron_mass_mₑ": 24, "electron_masses_by_direction_mₑ": {"in the ab plane": 18, "along c": "over 50"}, "electron_density_of_states_mass_mₑ": 30, "effective_density_of_conduction_states_at_300_K_per_cm3": 4.1e+21, "conduction_bottom_at": "zone-boundary point k = (0, 0.5, 1)", "distance_to_the_next_conduction_band_eV": 0.01, "hole_mass_mₑ": 3.1, "hole_masses_by_direction_mₑ": {"in the ab plane": 2.9, "along c": 3.6}, "hole_density_of_states_mass_mₑ": 9.7, "effective_density_of_valence_states_at_300_K_per_cm3": 7.6e+20, "valence_top_at": "zone-boundary point k = (0.5, 0, 0.5)", "distance_to_the_next_valence_band_eV": 0.0}, "structure": {"cell": {"a": 5.147, "c": 13.513}, "sites": [["Zn", "3a", 0, 0, 0], ["Ti", "3b", 0, 0, 0.5], ["F", "18f", 0.0135, 0.4004, 0.2468]], "relaxed_in": "r²SCAN", "starting_structure": "a calculated one from the Materials Project"}, "ground_state": {"method": "r²SCAN", "program": "our DFT code", "energy_above_hull_meV_per_atom": 0, "magnetic_order": "none"}, "notes_on_the_results": {"notes": ["Electrons, whose edge lies at the zone-boundary point k = (0, 0.5, 1): 18.3 mₑ in the ab plane and 55 along c, with a harmonic mean of 23.5. Their density-of-states mass, with all bands and valleys, is 29.9 mₑ. At the edge's own wavevector, the next band lies 0.11 eV higher. Among the states within 0.1 eV of the edge, that vertical distance falls to about 0.01 eV.", "The remaining notes are on the crystal's structure and ground state.", "An estimate puts this formula's other structure higher. It rests on a stored DFT result in ABINIT's r²SCAN, shifted by a fit to the scale of our DFT code's r²SCAN. Only the shift depends on a structure that a learned potential relaxed."], "on_the_method": {"known_error": "We have no test on bands as narrow as its electrons' and holes', whose masses depend strongly on the functional, and whose real carriers often hop as small polarons."}}, "run_times": {"this_property": ["Our DFT code, r²SCAN single point with band energies, 2 runs (8 atoms, 98 k-points): 9 s (bands at 90 k-points) and 15 s (bands at 267 k-points) on 4 vCPUs (AMD EPYC).", "Our DFT code, r²SCAN single point with band energies, 3 runs (8 atoms, 98 k-points): from 7 s (bands at 295 k-points) to 10 s (bands at 320 k-points) on 16 vCPUs (AMD EPYC), summing to 26 s.", "BoltzTraP2, band interpolation and Boltzmann transport (8 atoms, 5 bands, 616 irreducible k-points): 13 s on 4 vCPUs (AMD EPYC).", "Together these used 9.4 vCPU-minutes."]}}